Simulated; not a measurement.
{"formula": "KScTeSe", "space_group": "R3m", "property": "band gap", "method": {"name": "HSE06, without phonons or spin–orbit coupling, but for the values that name the coupling", "program": "dft", "known_error": "In our tests on 150 semiconductors to which it gave 1 to 4 eV, HSE06 missed the measured gap by 0.3 eV on average, and was up to about 1 eV too narrow in ionic ones."}, "notes": ["The change that spin–orbit coupling makes to the gap is from HSE06 made self-consistent with it.", "In our tests on 16 gaps under 4 eV, HSE06 with the coupling was 0.2 eV narrower than measured on average, and it can be 1 eV narrower in an ionic crystal.", "Coordinates of k are in the reciprocal axes of the conventional cell."], "structure": {"cell": {"a": 4.118, "c": 23.435}, "sites": [["K", "3a", 0, 0, 0], ["Sc", "3a", 0, 0, 0.4884], ["Te", "3a", 0, 0, 0.2277], ["Se", "3a", 0, 0, 0.7616]], "relaxed_in": "r²SCAN+rVV10", "starting_structure": "a calculated one from the Open Quantum Materials Database"}, "values": {"band_gap_eV": 1.63, "gap_type": "indirect", "valence_top_at": "Γ", "conduction_bottom_at": "zone-boundary point k = (0, 0.5, 1)", "least_direct_gap_eV": 2.37, "least_direct_gap_at": "Γ", "band_gap_with_spin_orbit_eV": 1.36, "least_direct_gap_with_spin_orbit_eV": 2.09}, "ground_state": {"method": "r²SCAN+rVV10", "program": "dft", "energy_above_hull_meV_per_atom": 16, "band_gap_eV": 1.14, "band_gap_with_spin_orbit_eV": 0.89, "magnetic_order": "none"}, "run_times": {"this_property": ["HSE06 single point with band energies (4 atoms, 196 k-points, bands at 2 k-points): 14 s on 16 vCPUs (AMD EPYC).", "HSE06 single point (4 atoms, 32 k-points): 5 s on 16 vCPUs (AMD EPYC).", "HSE06+SOC single point (4 atoms, 32 k-points): 26 s on 16 vCPUs (Intel Xeon).", "Together these used 12 vCPU-minutes."]}}